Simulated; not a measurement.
{"formula": "Na2In2SiS6", "space_group": "Cc", "property": "an insulator's optical gap, which is its quasiparticle gap less the exciton's binding", "method": {"name": "G₀W₀ with the Bethe–Salpeter equation, starting from the crystal as relaxed in r²SCAN", "program": "dft", "as_run": ["Optical gap by G₀W₀ and the Bethe–Salpeter equation, in the DFT code, from r²SCAN's states on its structure from r²SCAN. Spin–orbit coupling, phonons and the ions' screening are left out."], "by_quantity": ["optical gap: G₀W₀ and the Bethe–Salpeter equation, for the lowest exciton, which may be dark or indirect"], "in_general": "The lowest singlet exciton's binding energy is taken off G₀W₀'s gap from r²SCAN, which copper can make 1 eV too low. Spin–orbit coupling, phonons and the ions' screening are left out. The result missed 45 measured optical gaps above 3 eV by 0.4 eV on average, against HSE06's 0.8. It was 0.3 eV too high in d⁰ and f⁰ oxides under 5 eV, probably partly because our basis is incomplete, and averaged 0.3 too low above 5 eV. The DFT code calculates the quasiparticle levels and solves the equation. Our own scripts extrapolate both in k-points and basis, subtract the binding from the gap, and use the Wannier–Mott formula for an exciton that is too wide.", "caveats": ["Those differ slightly, which adds to the error of any difference between the runs, and can by itself fail a check.", "No parameter was fitted to measurement, but r²SCAN is G₀W₀'s usual start here because it came nearest to measured gaps in tests, which may have included this crystal."]}, "notes": ["Optical gap by G₀W₀ and the Bethe–Salpeter equation, in the DFT code, from r²SCAN's states on its structure from r²SCAN. Spin–orbit coupling, phonons and the ions' screening are left out."], "caution": "Some of these results are doubtful; see the notes after them.", "structure": {"cell": {"a": 12.023, "b": 7.901, "c": 12.318, "beta": 108.26}, "sites": [["Na", "4a", 0, 0.0718, 0], ["Na", "4a", 0.2199, 0.2915, 0.6811], ["In", "4a", 0.0433, 0.4116, 0.3175], ["In", "4a", 0.3606, 0.0524, 0.0157], ["Si", "4a", 0.2978, 0.2176, 0.2592], ["S", "4a", 0.0235, 0.279, 0.4901], ["S", "4a", 0.2235, 0.0071, 0.3188], ["S", "4a", 0.2243, 0.2354, 0.079], ["S", "4a", 0.256, 0.4432, 0.3359], ["S", "4a", 0.421, 0.2045, 0.6333], ["S", "4a", 0.4841, 0.2181, 0.3083]], "relaxed_in": "r²SCAN", "starting_structure": "a measured one from the Crystallography Open Database"}, "values": {"optical_gap_by_G₀W₀_and_the_Bethe–Salpeter_equation_in_eV": 3.8, "energy_of_the_lowest_direct_exciton_by_G₀W₀_and_the_Bethe–Salpeter_equation_in_eV": 3.8, "excess_of_the_least_direct_gap_over_the_band_gap_by_G₀W₀_before_the_exciton_in_eV": 0, "binding_energy_of_the_exciton_that_the_optical_gap_counts_in_eV": 0.37, "band_gap_by_G₀W₀_before_the_exciton_in_eV": 4.17, "is_found_to_have_a_dark_or_weak_lowest_exciton_with_no_bright_line_within_0.4_eV_(counted_as_no_if_its_brightness_isn't_calculated)": false}, "notes_on_the_results": {"notes": ["Band gap by G₀W₀: 4.17 eV, direct, at Γ. Other k-points, in another valley or along a flat band, lie so near an edge in energy that whether the gap is direct is too close to tell. Taken at face value, the valence band is 0.04 eV lower at the zone-boundary point k = (0.5, 0.5, −0.5) than at Γ. Here k is in the reciprocal axes of the conventional cell.", "On r²SCAN's bands, all moved by one shift, the equation binds the lowest singlet exciton by 0.38 eV below the least direct gap, with an electronic permittivity of 3.77 in the random-phase approximation, after numerical corrections to the 0.49 and 0.40 eV that meshes of 18 and 48 k-points give. On G₀W₀'s own levels, by a run on a coarse mesh, that becomes 0.37 eV.", "Whether the lowest singlet is bright is not settled, since a finer mesh or more bands may change the order of the lowest levels.", "Optical gap: 3.80 eV, with a numerical error of about 0.06 eV.", "Spin–orbit coupling changes r²SCAN's gap by under 0.02 eV, which isn't included."], "on_the_method": {"uncertainty_of_the_calculation": {"optical gap": "0.06 eV"}}}, "run_times": {"this_calculation": ["G₀W₀@r²SCAN quasiparticle energies with their ground state (22 atoms, 4 k-points, 1,346 bands, 100 eV screening cutoff): 17 s on 16 vCPUs (Intel Xeon).", "G₀W₀@r²SCAN quasiparticle energies with their ground state (22 atoms, 15 k-points, 1,346 bands, 100 eV screening cutoff): 52 s on 60 vCPUs (AMD EPYC).", "G₀W₀@r²SCAN quasiparticle energies with their ground state (22 atoms, 2 k-points, 1,346 bands, 100 eV screening cutoff): 21 s on 4 vCPUs (AMD EPYC).", "G₀W₀@r²SCAN quasiparticle energies with their ground state, 2 runs (22 atoms, 2 k-points): 2.3 min (1,458 bands, 105 eV screening cutoff) and 7.0 min (2,774 bands, 165 eV screening cutoff) on 16 vCPUs (AMD EPYC).", "G₀W₀@r²SCAN quasiparticle energies with their ground state (22 atoms, 2 k-points, 5,390 bands, 260 eV screening cutoff): 15 min on 60 vCPUs (AMD EPYC).", "r²SCAN single point with band energies, 2 runs (22 atoms, 24 k-points): 22 s (bands at 1 k-point) and 24 s (bands at 5 k-points) on 4 vCPUs (AMD EPYC).", "r²SCAN single point with band energies, 2 runs (22 atoms, 72 k-points): 11 s (bands at 11 k-points) and 33 s (bands at 53 k-points) on 16 vCPUs.", "r²SCAN DFPT permittivity and Born charges with their ground state (22 atoms, 48 k-points, 256-point k-mesh for the field's response in a reduced basis): 6.3 min on 16 vCPUs (AMD EPYC).", "BSE@r²SCAN singlet and triplet excitons with their ground state and RPA screening, 4 runs (22 atoms): from 99 s (18 k-points, 19 valence and 6 conduction bands, 446 empty bands in the screening, 50 eV screening cutoff) to 12 min (18 k-points, 36 valence and 34 conduction bands, 1,456 empty bands in the screening, 110 eV screening cutoff) on 16 vCPUs, summing to 24 min.", "BSE@G₀W₀@r²SCAN singlet exciton with its quasiparticle energies and ground state (22 atoms, 18 k-points, 19 valence and 6 conduction bands, 1,262 empty bands in the screening, 100 eV screening cutoff): 25 min on 16 vCPUs (AMD EPYC).", "r²SCAN+SOC single point with band energies (22 atoms, 24 k-points, with a search for the band edges over many further k-points): 2.8 min on 16 vCPUs (Intel Xeon).", "Together these used 34 vCPU-hours."]}}